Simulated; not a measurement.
{"formula": "K2CuNbSe4", "space_group": "Fddd", "property": "phonon spectrum", "method": {"name": "harmonic phonons by finite displacements in r²SCAN+rVV10", "program": "The DFT code for the forces and phonopy 4.13 for the interpolation, with our own scripts for the force constants and sums", "known_error": "In our tests of r²SCAN on insulators without moments, the highest optical frequency at Γ, without any longitudinal shift, was typically 1.3% from the measured one (91 crystals) and the entropy at 298 K 1.2% (62), with nine in ten within about 6 and 4%, but one soft polar mode was 30% too low."}, "notes": ["The force constants are from frozen waves at 5 distinct wavevectors, on a superlattice that is at least 11 Å across.", "The LO–TO splitting is from Born charges and ε∞ found by perturbation theory with r²SCAN.", "The optical frequencies at Γ are without the shift of the longitudinal modes.", "The sums over the modes are given whether or not the crystal survives to each temperature, and leave out anharmonicity and thermal expansion.", "An instability between the calculated wavevectors could be missed, as could a weak one to a uniform strain.", "The Debye temperature is that of a Debye spectrum with the same mean frequency, and can lie far from the usual one, which rests on the sound waves.", "The dispersion's lines are in the reciprocal axes of the conventional cell, and run from Γ up to the wave that doubles the primitive cell. A point with * is interpolated, which is least sure for the lowest branches, and can make a real mode imaginary. At ζ = 0 the longitudinal modes have their shift for that direction.", "Wavevectors q are in the reciprocal axes of the conventional cell. After ≡ comes the shortest equivalent one.", "The remaining notes are on the crystal's structure and ground state.", "r²SCAN+rVV10 puts Cu's and Ag's filled d levels too high, so such a compound's gap is typically 0.6 to 1.1 eV too narrow, and can close."], "values": {"has_imaginary_modes": false, "highest_frequency_cm-1": 342, "optical_frequencies_at_gamma_cm-1": [23, 24, 30, 39, 53, 68, 74, 77, 82, 83, 84, 85, 88, 88, 89, 95, 99, 100, 102, 106, 106, 108, 108, 108, 109, 111, 121, 147, 154, 157, 158, 162, 163, 167, 167, 178, 178, 251, 256, 322, 323, 324, 327, 327, 329], "highest_longitudinal_frequency_at_gamma_cm-1": 342, "frequencies_at_zone_boundary_cm-1": {"q = (0, 0, 1)": [12, 12, 20, 20, 34, 34, 39, 39, 71, 71, 78, 78, 82, 82, 87, 87, 91, 91, 100, 100, 106, 106, 107, 107, 108, 108, 110, 110, 114, 114, 151, 151, 158, 158, 163, 163, 167, 167, 178, 178, 254, 254, 322, 322, 327, 327, 328, 328], "q = (0, 1, 0)": [28, 28, 35, 35, 50, 50, 54, 54, 65, 65, 76, 76, 77, 77, 81, 81, 87, 87, 94, 94, 102, 102, 103, 103, 107, 107, 113, 113, 118, 118, 153, 153, 159, 159, 163, 163, 167, 167, 179, 179, 253, 253, 318, 318, 329, 329, 333, 333], "q = (1/2, 1/2, 1/2)": [34, 35, 40, 42, 51, 54, 55, 59, 60, 64, 78, 80, 82, 84, 84, 86, 91, 92, 96, 96, 101, 103, 107, 109, 110, 112, 114, 114, 118, 118, 118, 122, 166, 166, 168, 169, 172, 174, 180, 180, 254, 256, 323, 323, 324, 326, 333, 340], "q = (1, 0, 0) ≡ (0, 1, 1)": [35, 35, 35, 35, 49, 49, 51, 51, 65, 65, 73, 73, 78, 78, 80, 80, 91, 91, 97, 97, 100, 100, 102, 102, 106, 106, 116, 116, 117, 117, 153, 153, 159, 159, 163, 163, 167, 167, 179, 179, 253, 253, 318, 318, 329, 329, 333, 333]}, "dispersion_cm-1": {"(ζ, 0, 0)": {"ζ = 0": [0, 0, 0, 23, 24, 30, 39, 53, 68, 74, 77, 82, 84, 85, 85, 88, 88, 89, 95, 100, 102, 106, 106, 108, 108, 108, 109, 109, 111, 121, 148, 154, 157, 158, 162, 163, 167, 167, 178, 180, 251, 256, 321, 323, 327, 327, 329, 342], "ζ = 1/2*": [31, 34, 40, 44, 52, 53, 56, 57, 60, 65, 79, 80, 82, 82, 85, 86, 87, 92, 95, 97, 102, 105, 107, 108, 108, 112, 115, 115, 116, 118, 119, 123, 166, 166, 168, 169, 172, 175, 180, 181, 254, 256, 322, 323, 324, 329, 332, 339], "ζ = 1": [35, 35, 35, 35, 49, 49, 51, 51, 65, 65, 73, 73, 78, 78, 80, 80, 91, 91, 97, 97, 100, 100, 102, 102, 106, 106, 116, 116, 117, 117, 153, 153, 159, 159, 163, 163, 167, 167, 179, 179, 253, 253, 318, 318, 329, 329, 333, 333]}, "(0, ζ, 0)": {"ζ = 0": [0, 0, 0, 23, 24, 30, 39, 53, 70, 74, 77, 82, 83, 84, 85, 88, 88, 89, 98, 99, 100, 104, 106, 108, 108, 109, 109, 111, 121, 122, 147, 154, 157, 158, 162, 163, 167, 168, 178, 178, 251, 256, 323, 324, 327, 327, 329, 330], "ζ = 1/2*": [13, 22, 31, 35, 35, 36, 46, 50, 70, 72, 75, 78, 80, 80, 83, 85, 88, 89, 96, 97, 101, 104, 105, 105, 107, 107, 109, 114, 119, 121, 150, 154, 158, 158, 163, 163, 167, 168, 179, 179, 252, 254, 320, 321, 328, 330, 330, 331], "ζ = 1": [28, 28, 35, 35, 50, 50, 54, 54, 65, 65, 76, 76, 77, 77, 81, 81, 87, 87, 94, 94, 102, 102, 103, 103, 107, 107, 113, 113, 118, 118, 153, 153, 159, 159, 163, 163, 167, 167, 179, 179, 253, 253, 318, 318, 329, 329, 333, 333]}, "(0, 0, ζ)": {"ζ = 0": [0, 0, 0, 23, 24, 30, 39, 53, 68, 77, 77, 82, 83, 84, 85, 88, 89, 95, 99, 100, 102, 105, 106, 108, 108, 109, 109, 110, 111, 121, 147, 154, 157, 158, 163, 164, 167, 167, 178, 178, 251, 256, 321, 324, 327, 327, 328, 329], "ζ = 1/2*": [7, 8, 21, 21, 23, 31, 37, 50, 69, 75, 77, 80, 82, 84, 87, 88, 88, 94, 99, 101, 102, 106, 107, 108, 108, 109, 109, 110, 111, 119, 148, 153, 157, 158, 163, 164, 167, 167, 178, 178, 252, 255, 322, 323, 327, 327, 328, 329], "ζ = 1": [12, 12, 20, 20, 34, 34, 39, 39, 71, 71, 78, 78, 82, 82, 87, 87, 91, 91, 100, 100, 106, 106, 107, 107, 108, 108, 110, 110, 114, 114, 151, 151, 158, 158, 163, 163, 167, 167, 178, 178, 254, 254, 322, 322, 327, 327, 328, 328]}}, "density_of_states": {"bin_width_cm-1": 20, "percent_of_modes": [1, 7, 8, 11, 16, 19, 3, 2, 14, 2, 0, 0, 4, 0, 0, 1, 12, 0]}, "mean_frequency_cm-1": 136, "mean_frequency_by_element_cm-1": {"K": 92, "Cu": 134, "Nb": 229, "Se": 135}, "debye_temperature_of_the_mean_frequency_K": 261, "widest_gap_cm-1": 70, "branch_groups": [{"branches": 40, "range_cm-1": [0, 181], "kinetic_energy_percent": {"Se": 49, "K": 30, "Cu": 15}}, {"branches": 2, "range_cm-1": [251, 256], "kinetic_energy_percent": {"Se": 98}}, {"branches": 6, "range_cm-1": [318, 342], "kinetic_energy_percent": {"Nb": 58, "Se": 41}}], "zero_point_energy_meV_per_atom": 25.3, "vibrational_free_energy_meV_per_atom": {"50 K": 24, "100 K": 17, "200 K": -9, "298 K": -46, "600 K": -205, "1000 K": -474}, "vibrational_entropy_J_per_K_mol_atoms": {"50 K": 7.3, "100 K": 17.6, "200 K": 31.9, "298 K": 41.2, "600 K": 58.2, "1000 K": 70.8}, "isochoric_heat_capacity_J_per_K_mol_atoms": {"50 K": 11.2, "100 K": 18.2, "200 K": 22.5, "298 K": 23.8, "600 K": 24.6, "1000 K": 24.8}, "isochoric_specific_heat_at_298_K_J_per_g_K": 0.345, "mean_on_site_force_constant_N_per_m": {"K": 20, "Cu": 80, "Nb": 365, "Se": 121}, "rms_displacement_along_one_axis_at_298_K_Å": {"K": 0.172, "Cu": 0.149, "Nb": 0.113, "Se": 0.147}, "rms_displacement_along_one_axis_at_0_K_Å": {"K": 0.071, "Cu": 0.053, "Nb": 0.039, "Se": 0.051}, "rms_displacement_by_axis_at_298_K_Å": {"K": {"a": 0.17, "b": 0.172, "c": 0.174}, "Cu": {"a": 0.108, "b": 0.16, "c": 0.17}, "Nb": {"a": 0.096, "b": 0.121, "c": 0.12}, "Se": {"a": 0.128, "b": 0.157, "c": 0.154}}}, "structure": {"origin_choice": 2, "cell": {"a": 5.709, "b": 13.387, "c": 23.793}, "sites": [["K", "16g", 0.125, 0.125, 0.4451], ["Cu", "8a", 0.125, 0.125, 0.125], ["Nb", "8b", 0.125, 0.125, 0.625], ["Se", "32h", 0.1213, 0.2707, 0.9327]], "relaxed_in": "r²SCAN+rVV10", "starting_structure": "a calculated one from the Materials Project"}, "ground_state": {"method": "r²SCAN+rVV10", "program": "dft", "energy_above_hull_meV_per_atom": 0, "magnetic_order": "none"}, "notes_on_the_results": {"notes": ["The zone's boundary is listed only where a wave doubles the cell. The softest mode there has 59% of its kinetic energy on Se, 17% on Nb, 12% on Cu and 12% on K."]}, "run_times": {"this_property": ["r²SCAN+rVV10 single point, 60 runs: from 14 s (16 atoms, 96 k-points) to 65 s (32 atoms, 48 k-points) on 16 vCPUs (AMD EPYC), summing to 44 min.", "r²SCAN DFPT permittivity and Born charges with their ground state (16 atoms, 40 k-points, further k-points of its own for the field's response): 21 s on 16 vCPUs (AMD EPYC).", "phonopy, phonon spectrum and thermal properties from given force constants (16 atoms): 8 s on 4 vCPUs (AMD EPYC).", "phonopy, phonon density of states from given force constants (16 atoms): 5 s on 4 vCPUs (AMD EPYC).", "phonopy, phonon dispersion from given force constants (16 atoms): 4 s on 4 vCPUs (AMD EPYC).", "Together these used 12 vCPU-hours."]}}